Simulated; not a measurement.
{"formula": "WOF4", "space_group": "I4", "property": "point defect", "of": {"defect": "F vacancy"}, "method": {"name": "DD-RSH-CAM supercell at one k-point, with the atoms held where r²SCAN+rVV10 left them after a search in PBEsol, and corrected for its size", "program": "VASP 6.6.1, with our DFT code for the band gap and the permittivities, and pydefect 0.10.1 for the correction", "known_error": "Seven anion vacancies' levels were 0.2 eV from measured ones on average."}, "notes": ["Charges from +1 to −1 were calculated, in a supercell of 60 atoms whose images lie 9.8 Å apart. There, at one mean-value k-point, away from Γ, VASP relaxed six defect structures with PBEsol, and then, with r²SCAN+rVV10, the best at each charge that the defect held. A relaxation stops, often at its first step in the second functional, once it is predicted to gain under 4 meV more in the first or 8 meV in the second, and that gain is counted. One that runs out of steps may have up to 50 meV left. The size correction (after Kumagai and Oba) uses a static permittivity of 4.0 to 5.6 by axis.", "The remaining notes are on the crystal's structure and ground state.", "In a wide-gap oxide of Ti, V, Nb, Ta, Mo or W, the gap in r²SCAN+rVV10 is typically 0 to 15% below the measured edge of absorption, by our tests.", "With spin–orbit coupling a gap in r²SCAN+rVV10 is usually too narrow, so it needn't be nearer the real one than the gap without."], "caution": "Some of these results are doubtful; see the notes after them.", "structure": {"cell": {"a": 6.317, "c": 3.955}, "sites": [["W", "2a", 0, 0, 0], ["O", "2a", 0, 0, 0.4346], ["F", "8c", 0.0857, 0.2746, 0.9186]], "relaxed_in": "r²SCAN+rVV10", "starting_structure": "a calculated one from the Materials Project"}, "values": {"stable_charges": null, "transition_levels": null}, "ground_state": {"method": "r²SCAN+rVV10", "program": "our DFT code", "energy_above_hull_meV_per_atom": 0, "magnetic_order": "none"}, "notes_on_the_results": {"notes": ["VASP then ran DD-RSH-CAM on three of the defect's structures and on the perfect cell, with the atoms held. Those are the states that were stable in r²SCAN or might become so, and the hybrid hasn't tested any other charge. The valence-band top is the perfect cell's highest level, moved by r²SCAN's step from its k-point to the true top, and the gap of 9.0 eV is DD-RSH-CAM's by our DFT code. These values leave out spin–orbit coupling, which narrows the ground state's gap by 0.13 eV. DD-RSH-CAM's share of exact exchange falls from 100% at short range to 37% at long range, which is the inverse of the crystal's electronic permittivity, and is half way between at 0.3 Å. Where a band edge is made of d levels whose shell isn't full, DD-RSH-CAM's gap can be far too wide: by 1 to 3 eV in the monoxides from MnO to NiO (Liu et al., 2020, J. Phys.: Condens. Matter 32, 015502). In our tests it is 0.7 eV too wide in TiO₂, whose shell is empty, and in LiCoO₂, whose cobalt has no moment, it is 6.5 eV where HSE06 gives 4.2.", "Its levels in DD-RSH-CAM aren't settled, since not every run finished soundly.", "Counting from the valence-band top, the study from r²SCAN+rVV10's energies, in HSE06's gap of 6.3 eV, has (+1/0) at 4.55 eV. That puts (+1/0) 1.73 eV below HSE06's conduction-band bottom.", "These further numbers aren't settled. By DD-RSH-CAM's own states, at +1 and 0, (+1/0) lies 3.00 eV below the conduction-band bottom."]}, "run_times": {"this_property": ["Our DFT code, r²SCAN DFPT permittivity and Born charges with their ground state (6 atoms, 108 k-points, further k-points of its own for the field's response): 20 s on 4 vCPUs (AMD EPYC).", "Our DFT code, RPA@r²SCAN dielectric matrix at one q-point with its ground state (6 atoms, 2×2×2 k-mesh, 708 empty bands, 150 eV screening cutoff): 11 s on 4 vCPUs (Intel Xeon).", "Our DFT code, DD-RSH-CAM single point (6 atoms, 81 k-points): 14 s on 16 vCPUs (AMD EPYC).", "Our DFT code, DD-RSH-CAM's screened stand-in single point with band energies (6 atoms, 81 k-points, bands at 5 k-points): 22 s on 16 vCPUs (Intel Xeon).", "Our DFT code, r²SCAN single point, 2 runs (6 atoms): 5 s (108 k-points) and 9 s (500 k-points) on 4 vCPUs (AMD EPYC).", "Our DFT code, r²SCAN single point with band energies, 3 runs (6 atoms, 108 k-points): from 6 s (bands at 59 k-points) to 10 s (bands at 113 k-points) on 4 vCPUs (AMD EPYC), summing to 22 s.", "Our DFT code, HSE06 single point with band energies (6 atoms, 81 k-points, bands at 5 k-points): 18 s on 16 vCPUs (AMD EPYC).", "Our DFT code, r²SCAN single point with band energies (6 atoms, 360 k-points, bands at 4 k-points): 7 s on 4 vCPUs (AMD EPYC).", "Our DFT code, r²SCAN DFPT Γ-point phonons, permittivity and Born charges with their ground state (6 atoms, 108 k-points, further k-points of its own for the field's response): 46 s on 4 vCPUs (Intel Xeon Platinum 8223CL).", "pydefect, finite-size charge corrections, 6 runs: 2 s each on 4 vCPUs, summing to 12 s.", "Its runs, timed or not, include those on the perfect crystal, and the semilocal search for the defect's structures."]}}